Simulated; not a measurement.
{"fragment": "NO", "formula": "NO", "covered_by": "O*, 10 in the cell, or 9.8 a nm²", "face": "Ru(0001)", "about": "Part of a network of reactions for the thermal atomic layer deposition of Ru on itself. The slab was cut from the crystal at rev-vdW-DF2's lattice (a = 2.711, c = 4.276 Å), and is 6.4 Å thick, with its lowest 50% of atoms held. In rev-vdW-DF2's tests of this slab with Cl, CO and an adatom, a finer k-mesh than the energies' moved an energy of adsorption by up to 0.01 eV (0.5%), a wider cell (where the site was the same) by 0.01 eV (0.6%), and more held layers by 0.07 eV (3.3%), where the percentages are of those energies' mean size.", "method": "Plane-wave PAW DFT in our DFT code. rev-vdW-DF2 made the structures and vibrations, from starts that learned potentials proposed, and r²SCAN+rVV10, optB88-vdW and RPBE are single points on those structures. optB88-vdW is close kin to rev-vdW-DF2, so their agreement shows little. RPBE has no dispersion, so it binds large fragments too weakly, to the slab and to each other. A star marks what is adsorbed. Energies are electronic, with no zero-point energy unless they say so. PET-MAD ran with D3 dispersion. The slab is Ru64, with its lowest 32 atoms held, in a cell of 1.02 nm² by 22.5 Å, with a dipole correction. Its k-mesh is 2×2 shifted for structures and 3×3 shifted for energies, which are extrapolated from a Gaussian smearing of 0.2 eV. Each energy had a search for lower electronic states. rev-vdW-DF2's also tested for a magnet, and the other methods have spin only where it found one. In a bond or a structure the slab's atoms are marked (s) and the layer's (l), and z is from the slab's highest atom under the layer alone. Atoms count as bonded within 1.22 times the sum of their covalent radii plus 0.1 Å, and hollows of different stacking aren't told apart. Wavenumbers are with the slab held still, so by the reduced mass the stretch of a bond to one of its atoms is too low, by up to about half where that atom is much the lighter. The layer is held still too, so the stretch of a heavy atom's bond to one of its light atoms can be several times too low. The layer's copies are spectators, and whatever the equation names is added to them. Every structure has that same count, which stay whole on the slab but are arranged anew, and its energy is taken against the layer alone, as its own search arranged it, which needn't be the lowest way. What is added can squeeze the spectators into the rest of a small cell, which can cost more than on a wide face at this coverage. Only a metal atom that is added, bare or in a complex, may bond to spectators, and not if one of its ligands is their like. Any other bond to one counts as another species, and so as another step. Whether such a layer would form, or last at a process's temperature, isn't tested here.", "the_layer_alone_in_rev-vdW-DF2": {"copies_by_their_bonds": {"O to 3 Ru": 10}}, "known_errors": ["Against 9 binding energies of H, O and small molecules on Ru, Rh and Ir, derived from measurements, the mean absolute error was 0.33 eV (29% of the mean size) in rev-vdW-DF2, 0.49 (43%) in r²SCAN+rVV10, 0.33 (29%) in optB88-vdW and 0.29 (25%) in RPBE. In rev-vdW-DF2, all of them were too strong. RPBE's error is mostly that of NH₃ and two alkanes, which it binds too weakly or not at all. In rev-vdW-DF2, 7 differences between them of over 0.2 eV (0.61 on average) were 25% off, and 100% had the right sign. So rev-vdW-DF2 missed our pass mark (0.2 eV and 25%, with differences under 50% off and 85% right in sign). Trends between faces are barely tested. No measured case had a halogen, a precursor or a large ligand, or was on Mo or a compound.", "That check is of clean faces. Among spectators only two values were checked, water's binding among O on Ru and CO's barrier to burning among O on Rh (with 0.44 of a layer, against the measured 0.5), and the mean absolute error was 0.18 eV (20% of the mean size) in rev-vdW-DF2, 0.33 (37%) in r²SCAN+rVV10, 0.18 (21%) in optB88-vdW and 0.27 (30%) in RPBE. These are too few for a pass.", "A lower arrangement may exist. A fragment that is no step's reactant has seldom had such a start.", "Of 161 random states and tops on covered faces, a search twice as long from another seed found one lower by over 0.1 eV for 29 (18%), by 1.12 eV at most, and only a higher one for 25. It found one for 1 of the 2 that had none.", "In 14 random cases with no spin in the narrower cells, VASP's r²SCAN+rVV10 gave the saddles' heights over their two ends within 0.008 eV of this program's on average (1.0% of their mean size), and 0.04 eV at worst."], "search": "The learned potential PET-MAD relaxed 72 starts, and then 32 changes to the lowest. Some were set aside, as it bonded to a spectator (1 start). Another learned potential relaxed the lowest again. DFT relaxed 5 of the proposed structures.", "reaction": "NO(g) → NO*", "its_energy_eV": {"covered": {"rev-vdW-DF2": -2.39, "r²SCAN+rVV10": -2.42, "optB88-vdW": -2.34, "RPBE": -1.8, "range": "0.62 eV, 28% of their mean size (0.08 eV without RPBE)", "signs": "agree"}, "clean": {"rev-vdW-DF2": -2.86, "r²SCAN+rVV10": -2.9, "optB88-vdW": -2.79, "RPBE": -2.18}}, "rise_from_the_clean_face_eV": {"rev-vdW-DF2": 0.48, "r²SCAN+rVV10": 0.48, "optB88-vdW": 0.46, "RPBE": 0.38, "range": "0.10 eV, 22% of their mean size (0.02 eV without RPBE)", "signs": "agree"}, "in_rev-vdW-DF2": {"bonded": "N to 1 Ru", "bonded_on_the_clean_face": "N to 3 Ru", "bonds_to_the_slab_Å": {"N1–Ru(s)": [1.76]}, "own_bonds_Å": {"N1–O2": 1.16}, "bader_charge_e": -0.18, "bader_charges_e": {"N1": 0.13, "O2": -0.31}, "work_function_eV": {"the_layer_alone": 6.38, "with_it": 6.22}, "wavenumbers_cm-1": "62 63 431 444 507 1824", "to_the_nearest_spectators_Å": ["N1–O(l) 3.11", "N1–O(l) 3.15", "N1–O(l) 3.16"], "structure_Å": "N1 0.00 0.00 1.89; O2 0.02 -0.02 3.05; Ru(s) -0.05 0.04 0.13; O(l) 2.61 -1.50 1.13; O(l) -2.64 -1.56 1.15; O(l) -0.03 -3.11 1.34"}, "run_times": ["a search for a fragment's layers with the learned potential PET-MAD (82 atoms): 707 s on 16 vCPUs (AMD EPYC).", "anneals by molecular dynamics, and relaxations with a learned potential, and not DFT (74 atoms): 107 s on one shared H100.", "relaxations with a learned potential, and not DFT, 2 runs (74 to 76 atoms): 1 s each on one shared H100.", "rev-vdW-DF2 relaxation of a slab in our DFT code, 10 runs (74 to 76 atoms): 36 to 182 s each on 16 vCPUs (AMD EPYC, Intel Xeon).", "rev-vdW-DF2 single point on a slab in our DFT code, with a search for lower electronic states, 3 runs (74 to 76 atoms): 18 to 348 s each on 16 vCPUs (AMD EPYC, Intel Xeon).", "a search for a fragment's poses with the learned potential PET-MAD (66 atoms): 95 s on 16 vCPUs (AMD EPYC).", "a search for a fragment's poses among spectators with the learned potential PET-MAD (76 atoms): 152 s on 16 vCPUs (Intel Xeon).", "r²SCAN+rVV10 single point on a slab in our DFT code, with a search for lower electronic states, 2 runs (74 to 76 atoms): 125 to 282 s each on 16 vCPUs (AMD EPYC, Intel Xeon).", "optB88-vdW single point on a slab in our DFT code, with a search for lower electronic states, 2 runs (74 to 76 atoms): 40 to 56 s each on 16 vCPUs (AMD EPYC).", "RPBE single point on a slab in our DFT code, with a search for lower electronic states, 2 runs (74 to 76 atoms): 33 to 51 s each on 16 vCPUs (AMD EPYC, Intel Xeon).", "rev-vdW-DF2 force constants of an adsorbate by finite differences in our DFT code (76 atoms): 199 s on 16 vCPUs (AMD EPYC)."]}